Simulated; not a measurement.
{"formula": "Ag2Mn3S6", "space_group": "C2/m", "property": "magnetocrystalline anisotropy and orbital moments", "method": {"name": "r²SCAN with spin–orbit coupling, in the projected form, by second variation, summed by tetrahedra, without the spins' canting", "program": "dft", "known_error": "On 20 ferromagnetic metals in our tests, given their measured structures and orders, it had the measured easy direction for 16 and the anisotropy constant within a factor of two for 10, but another order can reverse its sign. r²SCAN has no unique form for spins that can tilt. On 60 random magnets with small cells, in the DFT code but with smearing, older PAW data and coarser k-meshes, the spin–orbit part in its multicollinear form, which we trust less, differed from the projected form's by a median of 21%, and had the other sign for 6."}, "notes": ["The anisotropy field is 2K/M, the magnetic hardness is √(K/μ₀M²), and the bound on the energy product is for a coercivity as large as that field.", "The anisotropy is for 0 K, and includes the dipolar energy. We haven't tested the orbital moments against measurements.", "An element's sites are numbered as they come in the structure.", "The remaining notes are on the crystal's structure and ground state.", "Without a U, r²SCAN can turn an insulating sulfide or selenide with moments into a metal, as r²SCAN did GaV₄S₈ in our tests, though most such metals had no gap in HSE06 either.", "r²SCAN can give a metal moments that are too large, or that the real one lacks, and can choose the wrong order."], "values": {"anisotropy_constant_MJ_per_m3": 0.34, "anisotropy_energy_meV_per_magnetic_atom": 0.15, "easy_axis": "[1 0 −0.60]", "hard_axis": "[0.82 0 1]", "direction_is_clear_of_the_k_point_error": true, "anisotropy_field_T": 1.4, "magnetic_hardness_parameter": 1.06, "bound_on_the_energy_product_kJ_per_m3": 76, "spin_magnetisation_T": 0.62, "orbital_moments_μB": {"spins along [1 0 −0.60]": {"Ag": 0.007, "Mn1": 0.004, "Mn2": -0.001}, "spins along b": {"Ag": 0.015, "Mn1": 0.0, "Mn2": 0.002}}}, "structure": {"cell": {"a": 6.22, "b": 10.388, "c": 6.614, "beta": 104.54}, "sites": [["Ag", "4g", 0, 0.1653, 0], ["Mn", "2c", 0, 0, 0.5], ["Mn", "4h", 0, 0.3322, 0.5], ["S", "4i", 0.2775, 0, 0.3038], ["S", "8j", 0.2048, 0.1673, 0.7162]], "relaxed_in": "r²SCAN", "starting_structure": "a calculated one from the Alexandria database"}, "ground_state": {"method": "r²SCAN", "program": "dft", "energy_above_hull_meV_per_atom": 14, "magnetic_order": "ferromagnetic"}, "notes_on_the_results": {"notes": ["Spin–orbit coupling is added to the collinear state by second variation. In r²SCAN the spin moments within atomic spheres are Ag −0.06, Mn1 3.44, Mn2 3.71, S1 −0.13, S2 −0.07 μB.", "The easiest direction is [1 0 −0.60]. Spins along b cost 0.148 meV per magnetic atom more, and along [0.82 0 1], the hardest, 0.174. The barrier between the first two is K = 0.344 MJ/m³, to within about 0.003 from the k-points and how they are summed.", "In meV per magnetic atom, the energy along b less that along [1 0 −0.60] is made of +0.163 from spin–orbit coupling in second variation with smearing, +0.000 from removing the smearing and −0.016 from the dipolar fields between the atoms (without a sample's shape). Half the change in each element's spin–orbit energy is Ag −0.019, Mn +0.193, S −0.010. That splits what two elements cause together equally between them, and would add up to the first part if second order were exact.", "Orbital moments are means over a site's atoms, projected on orthogonalised (Löwdin) atomic orbitals, in second variation, and positive where parallel to the atom's spin.", "The dipolar part is summed over the spin density of the run without spin–orbit coupling. It leaves out each atom's field on itself, taking an atom to be all the points that lie nearest to it. With touching spheres as the atoms, it would be −0.013 meV per magnetic atom, in place of −0.016.", "In its projected form, r²SCAN sees the spin density only along the direction that is being tested, so a tilt of the spins away from that direction has no exchange field. Symmetry lets the spins cant when they lie along some of these directions. The projected form leaves out the energy of that canting, which can exceed the whole anisotropy, and reverse its sign.", "The finest k-mesh has 1,536 points. The directions' energies are summed on it by tetrahedra, which have no smearing but converge more slowly with the k-mesh. The density, the spin and orbital moments and the elements' shares have a Gaussian smearing of 0.1 eV. The PAW data and the cutoff, of 528 eV, are the defaults of the DFT code."]}, "run_times": {"this_property": ["r²SCAN single point (11 atoms, 192 k-points, spin-polarised): 92 s on 4 vCPUs (Intel Xeon).", "NumPy and SciPy, dipolar sum over the spin density: 80 s on 4 vCPUs (Intel Xeon).", "r²SCAN single point with force-theorem magnetic anisotropy, continued from the converged state (11 atoms, 192 k-points, 1,536-point k-mesh for the non-self-consistent bands, spin-polarised): 14 min on 4 vCPUs (Intel Xeon).", "Together these used 69 vCPU-minutes."]}}